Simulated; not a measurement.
{"formula": "C16H10Cl4O6Zn", "space_group": "P-1", "property": "refractive index and optical absorption", "method": {"name": "r²SCAN+rVV10 by independent particles, moved to HSE06's gap, without excitons, local fields, phonons or spin–orbit coupling", "program": "dft", "known_error": "In our tests on 54 crystals with direct gaps over 1.2 eV, it missed the refractive index measured below the gap by 3% on average, while Abbe numbers were about a quarter too high, and absorption near the edge was often only half the measured."}, "notes": ["Local fields would lower the index and the absorption most for light polarised perpendicular to its chains.", "Coordinates of k are in the reciprocal axes of the conventional cell.", "The remaining notes are on the crystal's structure and ground state.", "The gap in r²SCAN+rVV10 is typically 20 to 30% too narrow, by our tests."], "structure": {"cell": {"a": 4.666, "b": 10.249, "c": 18.537, "alpha": 80.19, "beta": 90.49, "gamma": 83.2}, "sites": [["Zn", "2i", 0.1704, 0.0373, 0.4127], ["H", "2i", 0.1682, 0.6113, 0.9017], ["H", "2i", 0.1877, 0.6021, 0.4598], ["H", "2i", 0.2365, 0.3355, 0.2662], ["H", "2i", 0.3412, 0.063, 0.0252], ["H", "2i", 0.3099, 0.3247, 0.8016], ["H", "2i", 0.39, 0.7678, 0.8109], ["H", "2i", 0.3754, 0.0814, 0.2372], ["H", "2i", 0.425, 0.9129, 0.2777], ["H", "2i", 0.4993, 0.6251, 0.5091], ["H", "2i", 0.4541, 0.3063, 0.3895], ["C", "2i", 0.0532, 0.0107, 0.112], ["C", "2i", 0.1039, 0.7172, 0.8974], ["C", "2i", 0.1007, 0.2354, 0.0567], ["C", "2i", 0.1392, 0.7733, 0.5099], ["C", "2i", 0.1555, 0.9438, 0.8411], ["C", "2i", 0.1811, 0.0994, 0.0611], ["C", "2i", 0.2299, 0.8069, 0.8461], ["C", "2i", 0.2426, 0.4218, 0.6897], ["C", "2i", 0.2638, 0.6295, 0.5104], ["C", "2i", 0.3016, 0.5265, 0.635], ["C", "2i", 0.3, 0.97, 0.6756], ["C", "2i", 0.3593, 0.4063, 0.7601], ["C", "2i", 0.3881, 0.4017, 0.2784], ["C", "2i", 0.4596, 0.0014, 0.7411], ["C", "2i", 0.4562, 0.5042, 0.2248], ["C", "2i", 0.489, 0.6138, 0.6517], ["O", "2i", 0.0304, 0.9717, 0.6787], ["O", "2i", 0.0623, 0.2019, 0.4479], ["O", "2i", 0.1734, 0.5353, 0.5678], ["O", "2i", 0.2517, 0.8564, 0.4645], ["O", "2i", 0.2729, 0.0394, 0.795], ["O", "2i", 0.435, 0.9455, 0.6197], ["Cl", "2i", 0.0276, 0.3059, 0.669], ["Cl", "2i", 0.1517, 0.8416, 0.1178], ["Cl", "2i", 0.2622, 0.3445, 0.9925], ["Cl", "2i", 0.3036, 0.5222, 0.1378]], "relaxed_in": "r²SCAN+rVV10", "starting_structure": "a measured one from the Crystallography Open Database"}, "values": {"refractive_index_at_long_wavelengths": 1.76, "electronic_permittivity": 3.09, "refractive_index_at_589_nm": 1.8, "refractive_index_at_589_nm_by_polarisation": {"at 28° from a": 1.7, "at 32° from c": 1.78, "at 47° from b": 1.91}, "birefringence_at_long_wavelengths": 0.187, "birefringence_at_589_nm": 0.208, "abbe_number": 26, "onset_of_direct_absorption_at_1_per_μm_eV": 4.56, "onset_above_band_gap_eV": 0.28, "onset_of_direct_absorption_at_10_per_μm_eV": 4.74, "direct_absorption_at_589_nm_per_μm": 0, "efficiency_of_an_ideal_solar_cell_0.5_μm_thick_by_direct_absorption_percent": 0.0}, "ground_state": {"method": "r²SCAN+rVV10", "program": "dft", "energy_above_hull_meV_per_atom": 284, "magnetic_order": "none"}, "notes_on_the_results": {"notes": ["Every transition is moved up by 0.86 eV, which makes the least direct gap 4.29 eV, as in HSE06. That is also its band gap, to within 0.02 eV.", "The transition across r²SCAN+rVV10's least direct gap, at the zone-boundary point k = (0.5, 0.5, 0.5), is weak: its Kane energy 2|p|²/m is 0.05 eV, as a mean over polarisations. That is summed over the 2 transitions within about 0.03 eV of the lowest. The first transition at that point whose mean Kane energy is 1 eV or more lies 0.51 eV higher.", "Some polarisation reaches 1 per μm at 4.34 eV, and at 4.75 eV all of them do, a spread of 0.41 eV. The first polarisation lies at 50° from a and the last at 28° from c, 85° apart. In between, the strongest absorption falls back to 0.93 per μm, at 4.40 eV.", "Up to 11 eV, the mean ε₂, smoothed by 0.1 eV, has peaks of 5.2 at 5.5 eV, 3.6 at 6.4 eV and 1.5 at 8.1 eV.", "The onsets share the error of HSE06's gap. In our tests on crystals other than halides to which it gave 4 to 6 eV, HSE06 missed 14 measured band gaps by 0.4 eV on average, nearly always too narrow, and 28 edges of absorption by as much, either way.", "The remaining notes are on the crystal's structure and ground state.", "Its volume ends 5% smaller than in the measured structure from which it began. The calculation leaves out thermal and zero-point expansion."]}, "run_times": {"this_property": ["HSE06 single point with band energies (74 atoms, 8 k-points, bands at 4 k-points): 33 s on 32 vCPUs (AMD EPYC).", "r²SCAN+rVV10 single point with independent-particle optics (74 atoms, 24 k-points, 347 bands, k·p interpolation between the k-points): 77 s on 16 vCPUs (AMD EPYC).", "r²SCAN+rVV10 single point with independent-particle optics (74 atoms, 24 k-points, 1 k-point for the optics, 108 empty bands): 73 s on 16 vCPUs (AMD EPYC).", "Together these used 58 vCPU-minutes."]}}